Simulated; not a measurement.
{"formula": "CoPt4", "space_group": "I4/mmm", "property": "magnetic ground state among collinear orders", "method": {"name": "r²SCAN", "program": "dft", "known_error": "On metals of V to Ni other than oxides and halides in our tests, it told rightly whether a magnet has a net moment or is an antiferromagnet in 82 of 96, made strong magnets' net moments 14% too large on average, and gave moments to 13 of 22 that have no magnetic order. Its competing phases and elements may have used one too. Put on one zero, their energies agreed within 0.13 meV per atom in nine of ten, but about one magnetic run in fifty ended in another state."}, "notes": ["The moments are spins alone, and a site's is that within a sphere whose radius is about 0.4 of its atom's shortest bond.", "A label such as Pt1 counts that element's sites, in the structure's order.", "The values with spin–orbit coupling rest on a further run, with no atom moved and the spins started along c. All the others leave it out.", "Moments that are too large can reverse the polarisation's sign, as they do in iron.", "r²SCAN puts the magnetic metals Cr, Fe and Co too low in energy beside many of their compounds, so one that has been made can seem unstable, most of all where that element is among its competing phases.", "In our tests r²SCAN made most magnetic metals' net moments too large, a few by over half. A weak moment can be several times too large, and even a large one may not be real."], "caution": "Some of these results are doubtful; see the notes after them.", "structure": {"cell": {"a": 2.726, "c": 19.554}, "sites": [["Co", "2a", 0, 0, 0], ["Pt", "4e", 0, 0, 0.1976], ["Pt", "4e", 0, 0, 0.4086]], "relaxed_in": "r²SCAN", "starting_structure": "a calculated one from the Alexandria database"}, "values": {"magnetic_order": "ferromagnetic", "kind_of_order_is_decided_in_this_method": true, "net_moment_μB_per_formula_unit": 3.36, "magnetisation_T": 0.54, "site_moments_μB": {"Co": 2.27, "Pt1": 0.23, "Pt2": 0.39}, "spin_polarisation_at_fermi_level_percent": -38, "with_spin_orbit": {"sizes_of_spin_moments_μB": {"Co": 2.24, "Pt": {"from": 0.16, "to": 0.34}}, "net_spin_moment_μB_per_formula_unit": 3.08}, "without_it_on_the_same_k_points": {"sizes_of_spin_moments_μB": {"Co": 2.26, "Pt": {"from": 0.21, "to": 0.38}}, "net_spin_moment_μB_per_formula_unit": 3.3}, "list_of_orders": [{"order": "parallel spins", "energy_meV_per_magnetic_atom": 0}, {"order": "spins opposed in none of the Co–Co pairs at 2.73 Å and all at 9.93 Å", "energy_meV_per_magnetic_atom": 7.7}, {"order": "spins opposed in 1/4 of the Co–Co pairs at 2.73 Å and 1/4 at 9.93 Å", "energy_meV_per_magnetic_atom": 97}, {"order": "spins opposed in 1/4 of the Co–Co pairs at 2.73 Å and 3/4 at 9.93 Å", "energy_meV_per_magnetic_atom": 103}, {"order": "spins opposed in all of the Co–Co pairs at 2.73 Å and half at 9.93 Å", "energy_meV_per_magnetic_atom": 181}]}, "ground_state": {"method": "r²SCAN", "program": "dft", "energy_above_hull_meV_per_atom": 31}, "notes_on_the_results": {"notes": ["By their coarse meshes of k-points, the list's energies can be several meV off.", "The polarisation is averaged over about 0.1 eV, and is negative since it favours the minority spin.", "This is the lowest state found from nine collinear starts. The list's distances and energies, per Co, are from rougher runs with fewer k-points, on the structure relaxed from parallel spins. With the two compared states relaxed and with the full k-points, the best other state lies 6.6 meV per Co higher. The list leaves out further states, from +132 up."]}}